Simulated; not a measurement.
{"formula": "C16H14CaO8", "space_group": "C2/c", "property": "relaxed structure and formation energy", "method": {"name": "r²SCAN+rVV10", "program": "dft", "known_error": "On molecular and organic crystals with hydrogen in our tests, none with a Hubbard U, it put 14 formation energies 0.1 eV per atom below their measured enthalpies, and made volumes 5% too small, on average. Its competing phases and elements may have used any of our builds. Put on one zero, their energies agreed within 0.13 meV per atom in nine of ten, but about one magnetic run in fifty ended in another state."}, "notes": ["The hull is built from a list of measured and predicted phases of these elements, in the same method. Most of those were relaxed by a learned potential and then loosely by DFT, which in a few left the potential's cell as it was.", "The formation energy leaves out zero-point energy, which matters with so much hydrogen.", "An organic compound can lie far above the hull and still keep, since its bonds change only over high barriers.", "The groups are judged by their atoms' distances, and leave out bonds to metals.", "A label such as H1 counts that element's sites, in the structure's order.", "The formation energy is relative to fcc Ca, H₂ molecules, graphite and O₂ molecules.", "Our list of phases has no other structure of this formula, so none was compared.", "The gap in r²SCAN+rVV10 is typically 20 to 30% too narrow, by our tests."], "values": {"formation_energy_eV_per_atom": -0.58, "energy_above_hull_meV_per_atom": 184, "cohesive_energy_eV_per_atom": 5.22, "band_gap_eV": 3.13, "gap_is_direct": false, "least_direct_gap_eV": 3.17, "density_g_per_cm3": 1.58, "volume_Å3_per_atom": 10.11, "magnetic_order": "none", "covalent_groups_of_non_metals_per_formula_unit": {"C8H5O3": 2, "H2O": 2}, "dimensions_of_bonding": 1, "is_polar": false, "nearest_neighbours_Å": {"H–O": 0.97, "H–C": 1.08, "C–O": 1.22, "C–C": 1.38, "Ca–O": 2.35}, "neighbours": {"Ca": "8 O at 2.35 to 2.67 Å", "H1, H2, H5, H6 and H7": "1 C at 1.08 to 1.10 Å", "H3": "1 O at 0.98 Å, facing 1 O at 1.74 Å (O–H···O 169°)", "H4": "1 O at 0.97 Å, facing 1 O at 1.80 Å (O–H···O 175°)", "C1, C3, C5 and C7": "1 H at 1.08 to 1.09 Å and 2 C at 1.38 to 1.40 Å (C–C–C 120 to 121°)", "C2": "2 O at 1.25 and 1.26 Å (122° apart) and 1 C at 1.50 Å", "C4 and C6": "3 C at 1.39 to 1.50 Å", "C8": "1 H at 1.10 Å, 1 O at 1.22 Å and 1 C at 1.47 Å (O–C–C 122°)", "O1": "1 C at 1.25 Å and 2 Ca at 2.35 and 2.67 Å", "O2": "2 H at 0.97 and 0.98 Å (107° apart) and 1 Ca at 2.38 Å", "O3": "1 C at 1.26 Å and 1 Ca at 2.43 Å", "O4": "1 C at 1.22 Å"}, "shortest_distances_of_other_pairs_Å": {"Ca–C": 2.89}, "lowest_mixture_of_other_formulas": [{"formula": "CaCO3·6H2O", "space_group": "C2/c", "share_of_atoms": 0.491, "formation_energy_eV_per_atom": -1.38, "structure_is_from": "the Materials Project"}, {"formula": "C", "share_of_atoms": 0.359}, {"formula": "CH4", "space_group": "I-43m", "share_of_atoms": 0.128, "formation_energy_eV_per_atom": -0.258, "structure_is_from": "the Materials Project"}, {"formula": "CaCO3", "space_group": "Pnma", "share_of_atoms": 0.021, "formation_energy_eV_per_atom": -2.484, "structure_is_from": "the Materials Project"}], "energy_above_that_mixture_meV_per_atom": 184}, "structure": {"cell": {"a": 18.269, "b": 11.159, "c": 7.776, "beta": 95.66}, "sites": [["Ca", "4e", 0, 0.0509, 0.25], ["H", "8f", 0.0284, 0.3232, 0.0685], ["H", "8f", 0.074, 0.469, 0.6236], ["H", "8f", 0.0866, 0.1716, 0.5242], ["H", "8f", 0.1273, 0.2127, 0.3661], ["H", "8f", 0.1915, 0.4044, 0.5168], ["H", "8f", 0.2137, 0.1344, 0.7644], ["H", "8f", 0.2368, 0.0487, 0.1425], ["C", "8f", 0.0791, 0.353, 0.0206], ["C", "8f", 0.0855, 0.1525, 0.8835], ["C", "8f", 0.1049, 0.469, 0.0513], ["C", "8f", 0.1177, 0.2738, 0.9243], ["C", "8f", 0.1709, 0.5058, 0.992], ["C", "8f", 0.184, 0.3109, 0.863], ["C", "8f", 0.2106, 0.4264, 0.9008], ["C", "8f", 0.229, 0.2298, 0.7679], ["O", "8f", 0.0569, 0.0958, 0.9991], ["O", "8f", 0.0793, 0.1926, 0.4011], ["O", "8f", 0.0868, 0.1122, 0.7318], ["O", "8f", 0.2186, 0.2352, 0.3039]], "relaxed_in": "r²SCAN+rVV10", "before_relaxation": {"source": "a measured one from the Crystallography Open Database", "space_group": "C2/c", "cell": {"a": 18.655, "b": 11.449, "c": 7.856, "beta": 92.84}, "sites": [["Ca", "4e", 0, 0.0457, 0.25], ["H", "8f", 0.035, 0.3234, 0.0616], ["H", "8f", 0.0777, 0.4895, 0.6105], ["H", "8f", 0.0886, 0.167, 0.493], ["H", "8f", 0.1223, 0.194, 0.358], ["H", "8f", 0.1855, 0.4323, 0.5065], ["H", "8f", 0.2136, 0.1472, 0.7543], ["H", "8f", 0.248, 0.0607, 0.1426], ["C", "8f", 0.0781, 0.3466, 0.0173], ["C", "8f", 0.0844, 0.1515, 0.8808], ["C", "8f", 0.104, 0.4583, 0.0479], ["C", "8f", 0.1161, 0.2695, 0.921], ["C", "8f", 0.1686, 0.4924, 0.9861], ["C", "8f", 0.182, 0.3044, 0.859], ["C", "8f", 0.2077, 0.4164, 0.8954], ["C", "8f", 0.2269, 0.2253, 0.7626], ["O", "8f", 0.054, 0.0972, 0.9949], ["O", "8f", 0.0828, 0.1759, 0.3897], ["O", "8f", 0.0867, 0.1131, 0.7319], ["O", "8f", 0.2202, 0.2441, 0.3062]]}}, "measured": ["Measured at 296 K: a = 18.655 Å, b = 11.449 Å, c = 7.856 Å and β = 92.84° (Acta Crystallographica E, 2007; COD 2212438). The relaxed volume is 5.9% smaller. In the measured cell, the relaxed fractional coordinates put every atom but H within 0.23 Å of its measured place, and every H within 0.35 Å. A measured place of H is often rough, above all where it was found with X-rays, which hardly see H and put it too near the atom that it is bonded to."], "notes_on_the_results": {"notes": ["DFT reaches this structure both by itself and after a learned potential has taken the relaxation's first steps. No distortion of lower symmetry was looked for, except any that an order of spins or orbitals brings, so the crystal may be unstable against one.", "Its volume ends 6% smaller than in the measured structure from which it began. The calculation leaves out thermal and zero-point expansion.", "Through its 8 O, Ca shares edges with 2 Ca. That count leaves out C.", "The strongest bonds, judged by their lengths, form chains, and the shortest contact between those is H–O at 1.80 Å. Between atoms other than H it is O–O at 2.77 Å.", "No moments survive from a start with parallel spins.", "The band gap is indirect, from the zone-boundary point k = (0.5, 0.5, 0) to Γ. The least direct gap lies at a point near k = (0, 0.28, 0). Here k is in the reciprocal axes of the conventional cell."]}, "run_times": {"relaxation_and_ground_state": ["The learned potential PET-MAD, first guess at the structure, which DFT may not use (78 atoms): 22 s on 4 vCPUs (Intel Xeon).", "r²SCAN+rVV10 single point, 2 runs (78 atoms, 12 k-points, spin-polarised): 15 s each on 16 vCPUs (AMD EPYC).", "r²SCAN+rVV10 relaxation, 4 runs (78 atoms): from 16 s (9 k-points, 5 steps) to 32 s (12 k-points, 14 steps) on 16 vCPUs (AMD EPYC), summing to 94 s.", "r²SCAN+rVV10 single point with band energies, 2 runs (78 atoms, 12 k-points): 18 s (bands at 25 k-points) and 30 s (bands at 52 k-points) on 16 vCPUs (AMD EPYC).", "Together these used 47 vCPU-minutes."]}}